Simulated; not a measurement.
{"formula": "NiZrS2", "space_group": "Pnma", "property": "optical response and colour of a metal", "method": {"name": "r²SCAN", "program": "dft", "known_error": "In our tests on 21 metals, its reflectance near 633 nm missed the measured one by 4 percentage points in the median, but by 19 to 28 in copper, TiN and AuAl₂, and in an earlier test by 38 in VN."}, "notes": ["The spectrum is that of independent particles, without local fields or spin–orbit coupling. The free electrons' damping isn't calculated, but taken as 0.1 eV. The transitions between bands are smeared by 0.1 eV, and their lifetimes, which would smooth peaks and dips, are left out.", "A reflectance is a flat surface's at normal incidence, and the colour is that of its mirror reflection in daylight. They and ε are means over polarisations. The film is free-standing and has that mean ε, and the sunlight is AM1.5G. The sphere is far smaller than the wavelength, and a value for a range is a mean over photon energy."], "caution": "Some of these results are doubtful; see the notes after them.", "values": {"unscreened_plasma_energy_of_free_electrons_eV": null, "polarisation_of_plasmon_and_onset": "none, as they are those of the mean ε", "lowest_plasmon_eV": null, "interband_onset_eV": 0.32, "reflectance_percent": {"450 nm": 37, "550 nm": 37, "633 nm": 42, "650 nm": 42}, "permittivity_at_633_nm": {"ε1": 4.8, "ε2": 13}, "interband_ε2": {"0.5 eV": 9.4, "0.75 eV": 25, "1 eV": 23, "1.25 eV": 19, "1.5 eV": 17, "2 eV": 12, "3 eV": 9.5, "5 eV": 6.6}, "colour_CIELAB": {"L*": 68, "a*": 3, "b*": 2, "C*": 4}, "sunlight_absorbed_by_an_opaque_piece_percent": 56, "daylight_through_a_10_nm_film_percent": 39, "width_of_hyperbolic_range_eV": 0.0, "absorption_of_a_small_sphere_in_water_um2_per_um3": {"400 to 700 nm": 14, "700 to 1350 nm": 5.0}, "mean_interband_ε2_from_800_to_2500_nm": 20}, "structure": {"cell": {"a": 12.595, "b": 3.706, "c": 5.895}, "sites": [["Ni", "4c", 0.0382, 0.25, 0.1557], ["Zr", "4c", 0.3797, 0.25, 0.983], ["S", "4c", 0.0512, 0.25, 0.7634], ["S", "4c", 0.2087, 0.25, 0.2564]], "relaxed_in": "r²SCAN", "starting_structure": "a calculated one from the Open Quantum Materials Database"}, "ground_state": {"method": "r²SCAN", "program": "dft", "energy_above_hull_meV_per_atom": 11, "magnetic_order": "none"}, "notes_on_the_results": {"notes": ["In this method it is a semimetal, whose few free carriers depend on how the Fermi level is smeared. Their plasma energy comes out about 0.2 eV, which is too rough to count as a value, and the plasmon gets none either.", "Up to 8 eV, the mean ε₂ of the transitions between bands has a local peak of 28 at 0.9 eV. It first reaches 1 at 0.32 eV.", "At 633 nm, by axis, ε is 8.3 + 9.0i along a, 5.2 + 15i along b and 0.90 + 13i along c. Depending on the polarisation, it reflects 35% along a, 45% along b and 45% along c, a contrast of 11 points by the unrounded values.", "The absorption of a small sphere of it in water has no strong, clear peak between 0.5 and 5 eV, but rises to 59 μm² per μm³ by 5 eV. The sphere's plasmon needs ε₁ near −3.5 and a small ε₂.", "From 3.96 eV to 4.49 eV, ε₁ is negative for one polarisation and positive for another, and that is the widest of several such stretches. But to count as hyperbolic it has to be larger in size than ε₂ in both, and no such range is 0.05 eV wide. Within that stretch it comes nearest at 4.32 eV, where ε is 3.3 + 8.3i along a, 0.76 + 8.5i along b and −0.74 + 7.1i along c.", "The remaining notes are on the crystal's structure and ground state.", "Another structure of this formula, one from our own calculations in space group P3m1, lies 11 meV per atom below the crystal.", "The ground state's bands, in r²SCAN, touch or overlap only slightly, and that functional can close a real gap."]}, "run_times": {"this_property": ["r²SCAN single point with independent-particle optics (16 atoms, 240 k-points, 120-point k-mesh for the optics, 206 bands, k·p interpolation between the k-points): 46 s on 16 vCPUs (AMD EPYC)."]}}